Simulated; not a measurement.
{"formula": "BaAg4Al", "space_group": "P-6m2", "property": "Bader charges", "method": {"name": "r²SCAN, with Bader's analysis of the density", "program": "our DFT code", "known_error": "In our tests on over 100 crystals, our DFT code's and VASP's mean charges of an element differed by 0.01 e in the median, and by about 0.3 e at most, in perchlorates, where our DFT code's match a calculation with all the electrons."}, "notes": ["Sites are numbered by element in the order of the structure's list, and are given only where an element's atoms differ by 0.05 e or more.", "A Bader charge is not an oxidation state: in a salt it's usually smaller, and in an alloy it also counts how the atoms share the space.", "Our own script averages the atoms' charges, and gives any maximum of the density on a bond between two like atoms of a non-metal or metalloid to those atoms.", "Electrons between the atoms, as in an electride, count as an atom's unless the density has a maximum there."], "values": {"mean_charges_e": {"Ba": 1.24, "Ag": -0.47, "Al": 0.63}, "charges_of_unlike_sites_e": {"Ag1": -0.28, "Ag2": -0.53}, "mean_basin_volumes_Å3": {"Ba": 27.5, "Ag": 22.8, "Al": 16.0}}, "structure": {"cell": {"a": 5.971, "c": 4.367}, "sites": [["Ba", "1a", 0, 0, 0], ["Ag", "1c", "1/3", "2/3", 0], ["Ag", "3k", 0.5034, 0.4966, 0.5], ["Al", "1e", "2/3", "1/3", 0]], "relaxed_in": "r²SCAN", "starting_structure": "a calculated one, made by putting other elements into a structure from the Materials Project or the Crystallography Open Database and relaxing it with the learned potential PET-OMat"}, "ground_state": {"method": "r²SCAN", "program": "our DFT code", "energy_above_hull_meV_per_atom": 64, "magnetic_order": "none"}, "run_times": {"this_property": ["Our DFT code, r²SCAN single point with Bader charges (6 atoms, 891 k-points): 27 s on 4 vCPUs (AMD EPYC)."]}}